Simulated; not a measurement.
{"formula": "SrYInBr6", "space_group": "P-31c", "property": "band gap", "method": {"name": "HSE06, without phonons or spin–orbit coupling, but for the values that name the coupling", "program": "dft", "known_error": "In our tests on 31 oxides and halides of Zn, Cd, Ga, In, Ge, Sn or Sb, HSE06's gap was nearly always narrower than the measured one, by 0.55 eV on average."}, "structure": {"cell": {"a": 7.595, "c": 13.278}, "sites": [["Sr", "2c", "1/3", "2/3", 0.25], ["Y", "2d", "2/3", "1/3", 0.25], ["In", "2b", 0, 0, 0], ["Br", "12i", 0.0237, 0.377, 0.6277]], "relaxed_in": "r²SCAN+rVV10", "starting_structure": "a calculated one from the Alexandria database"}, "values": {"band_gap_eV": 3.77, "gap_type": "indirect", "valence_top_at": "Γ", "conduction_bottom_at": "M", "least_direct_gap_eV": 3.99, "least_direct_gap_at": "Γ", "band_gap_with_spin_orbit_eV": 3.75}, "ground_state": {"method": "r²SCAN+rVV10", "program": "dft", "energy_above_hull_meV_per_atom": 44, "band_gap_eV": 3.19, "magnetic_order": "none"}, "notes_on_the_results": {"notes": ["The gap with spin–orbit coupling is HSE06's, less the 0.02 eV that the coupling takes from the gap in r²SCAN on this structure."]}, "run_times": {"this_property": ["HSE06 single point with band energies (18 atoms, 12 k-points, bands at 3 k-points): 33 s on 16 vCPUs (AMD EPYC).", "r²SCAN single point, 2 runs (18 atoms): 16 s (75 k-points) and 17 s (18 k-points) on 4 vCPUs (Intel Xeon).", "r²SCAN single point with band energies (18 atoms, 18 k-points, bands at 19 k-points): 16 s on 16 vCPUs (Intel Xeon).", "r²SCAN single point with band energies (18 atoms, 18 k-points, bands at 9 k-points): 16 s on 4 vCPUs (Intel Xeon).", "r²SCAN+SOC single point with band energies (18 atoms, 18 k-points, with a search for the band edges over many further k-points): 14 s on 16 vCPUs (AMD EPYC).", "Together these used 20 vCPU-minutes.", "Of these, the runs added for a study of the band edges with spin–orbit coupling (methods run: r²SCAN, r²SCAN+SOC) used 11 vCPU-minutes.", "A calculation may also rest on runs that weren't added for it."]}}